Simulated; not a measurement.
{"formula": "AlAs", "space_group": "F-43m", "property": "the elastic constants, and the bulk, shear and Young's moduli, in a hybrid", "method": {"name": "small strains in a hybrid, starting from the crystal as relaxed in r²SCANh", "program": "dft", "run_in": "r²SCANh", "as_run": ["The DFT code strained the relaxed crystal in r²SCANh. Its stresses are corrected for a coarse k-mesh by runs of r²SCAN."], "in_general": "The crystal is strained slightly along each independent direction, in the hybrid that relaxed it and its own magnetic order. Each cell's atoms are relaxed on a coarse k-mesh, and r²SCAN's change of stress on a fine one corrects for that, except in a magnetic or correlated insulator, or where a strain nearly closes r²SCAN's gap. The moduli are Hill's means at 0 K. The DFT code relaxes the crystal and each strained cell's atoms, and gives the stresses. Our own scripts combine them and fit the constants."}, "notes": ["The DFT code strained the relaxed crystal in r²SCANh. Its stresses are corrected for a coarse k-mesh by runs of r²SCAN."], "values": {"bulk_modulus_in_GPa": 78, "shear_modulus_in_GPa": 46, "Young's_modulus_in_GPa": 115}, "structure": {"cell": {"a": 5.67}, "sites": [["Al", "4a", 0, 0, 0], ["As", "4c", 0.25, 0.25, 0.25]], "relaxed_in": "r²SCANh", "starting_structure": "a measured one from the Crystallography Open Database"}, "notes_on_the_results": {"notes": ["Elastic constants in GPa (atoms relaxed under strains of about 1%): C₁₁ = 120, C₁₂ = 56.7, C₄₄ = 59.6.", "A polycrystal, by Hill's mean: bulk modulus 77.7 GPa, shear modulus 46.1 GPa, Young's modulus 115 GPa, Poisson's ratio 0.25.", "Held at the hybrid's lattice and not its own, and with its atoms relaxed, r²SCAN gives a bulk modulus of 77.2 GPa and a shear modulus of 45.1 GPa."]}, "run_times": {"this_calculation": ["r²SCAN relaxation in a fixed cell for the elastic constants, 3 runs (2 atoms, 7×7×7 k-mesh): from 4 s (1 step) to 13 s (3 steps) on 4 vCPUs (Intel Xeon), summing to 29 s.", "r²SCANh relaxation in a fixed cell for the elastic constants, 2 runs (2 atoms, 5×5×5 k-mesh, 2 steps): 12 s each on 16 vCPUs (AMD EPYC).", "r²SCAN single point for the elastic constants, 4 runs (2 atoms): from 2 s (5×5×5 k-mesh) to 3 s (7×7×7 k-mesh) on 4 vCPUs, summing to 10 s.", "Together these used 9.0 vCPU-minutes."]}}